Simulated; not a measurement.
{"formula": "DyMg2", "space_group": "P6_3/mmc", "property": "phonon-limited electrical resistivity", "method": {"name": "Harmonic phonons and their coupling to the electrons by linear response in r²SCAN, without spin–orbit coupling, and then the Boltzmann equation, whose result our own script scales to the converged plasma energy", "program": "our DFT code", "known_error": "In our tests it gave 0.35 to 1.6 times the measured resistivities of 37 compounds, and typically 0.85 times, but no crystal in those tests has 4f moments."}, "notes": ["The mesh of phonons stands for a supercell 12 Å wide. The electrons' smearing of 0.4 eV, with which the phonons were calculated, can hide a weak charge-density wave. For the sums over the Fermi surface, the phonons and their coupling were interpolated onto a much denser mesh.", "The resistivity that is given without an axis is the inverse of the conductivity's mean over directions, the mean free path is a mean too, and the plasma energy a root mean square.", "The mean free path isn't scaled to the converged plasma energy, and its convergence with the mesh for the Fermi surface wasn't checked. With an eighth of the points on the mesh for the Fermi surface, the resistivity comes out within 1%, and the wire's differs by under 1%. The full mesh's density of states is within 3% of the converged one. The phonons' own mesh wasn't refined.", "The 4f moments of Dy, which would scatter the carriers too, are left out.", "In our tests on 20 superconductors, λ in r²SCAN was typically 1.5 times the value inferred from experiment.", "The remaining notes are on the crystal's structure and ground state.", "Dy is calculated as trivalent, with its 4f electrons held in the core, so their moment and levels are left out. Its PAW file is pslibrary's, regenerated with an added f projector that was set by agreement with VASP."], "caution": "Some of these results are doubtful; see the notes after them.", "structure": {"cell": {"a": 6.037, "c": 9.792}, "sites": [["Dy", "4f", "1/3", "2/3", 0.0649], ["Mg", "2a", 0, 0, 0], ["Mg", "6h", 0.8291, 0.6582, 0.25]], "relaxed_in": "r²SCAN", "starting_structure": "a measured one from the Crystallography Open Database"}, "values": {"resistivity_300K_microohm_cm": 48, "resistivity_by_axis_300K_microohm_cm": {"a": 46, "c": 54}, "resistivity_rise_300K_percent_per_K": 0.35, "resistivity_77K_microohm_cm": 9.5, "resistivity_of_8nm_wire_along_best_of_three_axes_300K_microohm_cm": 63, "current_weighted_mean_free_path_300K_nm": 3.7, "drude_lifetime_300K_fs": 9.2, "electronic_thermal_conductivity_by_wiedemann_franz_300K_W_per_m_K": 15, "plasma_energy_eV": 3.3, "plasma_energy_by_axis_eV": {"a": 3.4, "c": 3.1}, "root_mean_square_fermi_speed_1e6_m_per_s": 0.35, "states_of_both_spins_at_fermi_level_per_eV_per_atom": 0.87, "electron_phonon_coupling_lambda": 0.44, "transport_electron_phonon_coupling": 0.44, "phonon_energy_below_which_half_of_the_transport_coupling_lies_meV": 8.4, "phonon_energy_below_which_half_of_the_resistivity_at_77K_lies_meV": 7.9}, "ground_state": {"method": "r²SCAN", "program": "our DFT code", "energy_above_hull_meV_per_atom": 0, "magnetic_order_without_4f_moments": "none"}, "notes_on_the_results": {"notes": ["The density of states is averaged over much less than 0.1 eV, and a mean over that range differs from it.", "In μΩ cm, the resistivity is 1207 times the transport coupling, λ_tr, over the square of the plasma energy in eV, times 0.97 for how fully 300 K excites the phonons, and times 1.03 for the rest: the current favours the states that scatter least, and the bands change within kT of the Fermi level. The rise with temperature and the value at 77 K are by Ziman's formula, which at 77 K lay 10 to 80% above the full Boltzmann equation in our tests.", "The wire is a square one along a, the best of three directions at right angles, whose walls scatter every electron diffusely. Wires in other directions may differ: in our two tests on cubic metals, they gave up to 7% more in NiAl, and about twice as much in ReO₃."]}, "run_times": {"this_property": ["Our DFT code, r²SCAN single point, 2 runs (12 atoms): 5 s (48 k-points) and 26 s (320 k-points) on 4 vCPUs.", "Our DFT code, r²SCAN relaxation (12 atoms, 144 k-points, 4 steps): 14 s on 16 vCPUs (Intel Xeon).", "Our DFT code, r²SCAN DFPT electron–phonon coupling with its ground state, Boltzmann resistivity and Eliashberg equations (12 atoms, 6×6×6 k-mesh, 2×2×2 q-mesh, 14×14×14 fine k- and q-mesh): 28 min on 60 vCPUs (Intel Xeon).", "Together these used 28 vCPU-hours."]}}